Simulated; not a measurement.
{"material": "amorphous Al₇₇P₂₃ oxide", "family": "silicate glasses and oxynitrides", "design": {"base": "Al", "second": "P", "second_percent": 23, "third": null, "third_percent": 0, "fourth": null, "fourth_percent": 0, "nitrogen": 0}, "nominal_atomic_percent": {"Al": 28.21, "O": 63.37, "P": 8.42}, "method": "One cell of this glass, which learned potentials quenched from the melt and DFT then relaxed. One cell's values scatter about the glass's. Springs kept the hot anions from pairing. So fast a quench leaves more disorder than a real glass has, and the composition may really crystallise or unmix. VASP then calculated the cells in r²SCAN+rVV10 at one k-point, without spin. A cell counts as relaxed if no force is over 0.15 eV/Å. A learned potential proposes how the ions follow a strain or a field, and directions in which it slides are pinned. That can leave one cell's modulus a fifth too high. The moduli are Voigt's averages, an upper bound. Neighbours are counted within 1.32 times the cation's usual distance to its three nearest anions, and their means are over the cations. The mean bond length averages each kind of bond's median. The formation energy is from the elements' crystals and molecules, whose runs had their own cutoff and k-meshes, with no correction. The electrons' responses are plain r²SCAN's. The spectrum is of independent electrons on a finer mesh, with the empty bands raised by HSE06's shift. Tauc's line is fitted where α is 30,000 to 200,000 per cm, and no gap is given where it ends well below the cells' lowest transitions. The index is at 633 nm, from ε∞ in a finite field, with that spectrum's dispersion.", "check_against_measurements": {"summary": "Against measurements on dense films and bulk glasses of oxides and oxynitrides, this method's mean error, and its root-mean-square error in a change, were: density 1% low and 5% (45 cases); Young's modulus 18% low and 21% (29 cases); index 1% high and 3% (34 cases); dielectric constant κ 3% low and 37% (76 cases); Tauc gap 13% low and 23% (31 cases, and 1 with no value). Over amorphous materials of all sorts, they were 1% high and 2% for 50 bond lengths, and 1% high and 13% for 53 coordination numbers. No formation energy or thermal conductivity was compared.", "properties": {"density": {"bar": "met", "least_change_taken_as_resolved": "12%"}, "Young's modulus": {"bar": "missed, with an error in a change of 21% (23% among films), against a bar of 11% and 64% for predicting no change", "least_change_taken_as_resolved": "26%"}, "refractive index": {"bar": "missed, with an error in a change of 4.1% among films, against a bar of 3.5% and 19% for predicting no change", "least_change_taken_as_resolved": "7%"}, "dielectric constant κ": {"bar": "missed, with an error in a change of 37% (45% among films), against a bar of 15% and 90% for predicting no change", "least_change_taken_as_resolved": "57%"}, "Tauc gap": {"bar": "missed, with an error in a change of 23%, against a bar of 9% and 39% for predicting no change", "least_change_taken_as_resolved": "26%"}, "mean bond length": {"bar": "missed, with an error in a change of 2.7% among films, against a bar of 2% and 22% for predicting no change", "least_change_taken_as_resolved": "4%"}, "mean coordination number": {"bar": "missed, with an error in a change of 13% (15% among films), against a bar of 10% and 69% for predicting no change", "least_change_taken_as_resolved": "17%"}}}, "atoms_in_the_cell": {"Al": 28, "O": 62, "P": 8}, "density_g_per_cm3": 2.997, "youngs_modulus_gpa": 117.17, "mean_coordination": 4.528, "mean_bond_length_angstrom": 1.761, "formation_energy_ev_per_atom": -3.009, "bulk_modulus_gpa": 83.899, "shear_modulus_gpa": 46.23, "failures": [], "structure_from_the_learned_potential": {"cubic_cell_side_angstrom": 10.33, "positions_angstrom": {"Al": [[8.031, 9.558, 5.458], [4.313, 6.758, 0.809], [0.408, 3.94, 0.608], [9.465, 4.806, 8.112], [2.092, 10.196, 8.142], [7.067, 7.253, 4.796], [4.426, 9.696, 1.343], [5.413, 2.08, 5.905], [4.823, 0.813, 8.963], [9.048, 9.016, 0.094], [6.855, 4.548, 6.482], [8.153, 7.298, 7.2], [5.095, 9.203, 6.589], [2.514, 8.71, 5.564], [3.327, 2.741, 8.147], [0.02, 3.784, 5.006], [5.749, 1.974, 1.456], [2.288, 0.301, 3.238], [4.032, 6.05, 7.794], [1.707, 6.258, 2.464], [6.375, 5.356, 8.881], [7.061, 8.09, 2.178], [5.734, 0.046, 3.608], [0.89, 6.227, 6.986], [0.139, 8.275, 4.598], [7.504, 3.041, 3.694], [5.49, 8.023, 8.936], [9.307, 5.774, 2.834]], "O": [[5.476, 6.429, 4.324], [6.837, 3.119, 5.434], [2.303, 2.776, 6.753], [7.001, 9.055, 4.054], [1.972, 3.137, 0.928], [5.362, 4.911, 7.382], [7.164, 1.963, 0.353], [5.528, 0.363, 5.469], [10.155, 2.018, 5.092], [4.275, 7.72, 2.474], [6.998, 7.033, 8.591], [3.11, 9.757, 6.791], [2.916, 6.293, 3.856], [4.097, 8.302, 4.903], [7.759, 4.406, 8.023], [7.95, 6.925, 3.287], [9.03, 4.301, 3.929], [8.628, 1.725, 3.22], [4.028, 0.147, 2.963], [1.762, 3.798, 4.547], [0.445, 0.382, 7.699], [9.484, 2.727, 0.777], [2.448, 9.772, 1.285], [10.311, 4.685, 6.495], [4.602, 8.412, 0.105], [8.428, 5.396, 1.284], [2.499, 1.383, 4.678], [4.896, 0.83, 0.366], [6.699, 4.094, 2.489], [0.51, 5.094, 1.93], [6.073, 9.557, 1.994], [2.417, 5.697, 7.529], [8.942, 9.33, 8.665], [2.265, 7.301, 0.989], [6.8, 8.464, 6.354], [3.624, 3.776, 9.528], [4.993, 2.107, 7.675], [4.766, 6.213, 9.45], [4.396, 3.079, 1.515], [8.418, 0.46, 6.726], [9.028, 8.085, 5.686], [1.943, 8.868, 9.314], [5.577, 9.751, 8.282], [6.056, 6.373, 1.528], [0.279, 6.968, 3.402], [1.214, 7.644, 5.99], [3.325, 5.24, 1.273], [6.494, 4.459, 0.052], [9.678, 6.598, 7.908], [0.235, 4.353, 9.306], [1.659, 9.214, 4.128], [8.886, 1.552, 8.905], [3.019, 1.135, 8.869], [4.532, 7.674, 7.412], [9.015, 0.314, 0.726], [7.855, 8.058, 0.685], [0.249, 8.587, 0.784], [7.559, 6.031, 5.973], [0.686, 1.048, 2.858], [6.197, 1.726, 3.16], [4.17, 3.123, 5.169], [9.507, 10.034, 4.358]], "P": [[9.874, 1.15, 3.853], [3.329, 3.781, 0.722], [4.203, 7.118, 3.873], [6.944, 5.097, 1.356], [8.625, 1.658, 0.193], [1.721, 8.668, 0.488], [9.276, 0.328, 7.964], [2.674, 2.773, 5.244]]}}, "structure_relaxed_by_dft": {"cubic_cell_side_angstrom": 10.339, "positions_angstrom": {"Al": [[8.036, 9.562, 5.466], [4.327, 6.763, 0.819], [0.412, 3.936, 0.608], [9.481, 4.809, 8.117], [2.091, 10.215, 8.155], [7.066, 7.252, 4.808], [4.438, 9.702, 1.346], [5.419, 2.078, 5.905], [4.829, 0.819, 8.97], [9.046, 9.013, 0.097], [6.866, 4.55, 6.491], [8.165, 7.308, 7.207], [5.094, 9.207, 6.592], [2.505, 8.731, 5.569], [3.333, 2.75, 8.15], [0.026, 3.782, 5.008], [5.753, 1.971, 1.462], [2.288, 0.295, 3.229], [4.037, 6.056, 7.802], [1.705, 6.26, 2.457], [6.386, 5.366, 8.891], [7.088, 8.114, 2.206], [5.739, 0.046, 3.609], [0.894, 6.234, 6.989], [0.132, 8.285, 4.596], [7.504, 3.043, 3.697], [5.495, 8.03, 8.945], [9.314, 5.776, 2.842]], "O": [[5.467, 6.447, 4.335], [6.84, 3.122, 5.441], [2.321, 2.771, 6.747], [7.006, 9.056, 4.05], [1.983, 3.148, 0.933], [5.371, 4.92, 7.388], [7.179, 2.009, 0.379], [5.534, 0.356, 5.475], [10.171, 2.015, 5.088], [4.283, 7.738, 2.477], [7.007, 7.046, 8.596], [3.109, 9.768, 6.802], [2.917, 6.308, 3.844], [4.087, 8.316, 4.907], [7.771, 4.416, 8.031], [7.956, 6.923, 3.305], [9.04, 4.299, 3.935], [8.635, 1.731, 3.224], [4.034, 0.143, 2.965], [1.767, 3.795, 4.547], [0.439, 0.388, 7.735], [9.531, 2.692, 0.769], [2.458, 9.778, 1.294], [10.328, 4.689, 6.495], [4.607, 8.418, 0.108], [8.432, 5.392, 1.3], [2.496, 1.382, 4.667], [4.909, 0.83, 0.365], [6.702, 4.099, 2.497], [0.506, 5.092, 1.93], [6.089, 9.571, 1.993], [2.419, 5.702, 7.536], [8.943, 9.334, 8.678], [2.254, 7.314, 0.992], [6.803, 8.469, 6.352], [3.622, 3.786, 9.532], [4.999, 2.109, 7.674], [4.775, 6.224, 9.459], [4.416, 3.095, 1.494], [8.432, 0.452, 6.736], [9.04, 8.098, 5.699], [1.971, 8.887, 9.328], [5.571, 9.758, 8.289], [6.055, 6.371, 1.543], [0.273, 6.976, 3.397], [1.212, 7.65, 5.987], [3.326, 5.252, 1.265], [6.502, 4.479, 0.055], [9.69, 6.602, 7.907], [0.233, 4.351, 9.315], [1.651, 9.227, 4.129], [8.873, 1.54, 8.923], [3.027, 1.146, 8.877], [4.541, 7.679, 7.42], [8.964, 0.298, 0.728], [7.882, 8.034, 0.713], [0.257, 8.639, 0.768], [7.567, 6.037, 5.983], [0.678, 1.032, 2.855], [6.201, 1.73, 3.168], [4.176, 3.108, 5.152], [9.505, 10.043, 4.355]], "P": [[9.879, 1.147, 3.851], [3.337, 3.791, 0.716], [4.2, 7.136, 3.875], [6.946, 5.102, 1.366], [8.626, 1.657, 0.203], [1.729, 8.684, 0.486], [9.278, 0.324, 7.981], [2.68, 2.766, 5.236]]}}, "run_times": ["melt and quench on the learned potential PET-MAD-S 1.6 (with VASP's single points, to correct its pressure), 6 runs (98 to 104 atoms): 4,695 to 9,529 s each on 4 vCPUs (AMD EPYC, Intel Xeon).", "r²SCAN+rVV10 relaxation in VASP, 6 runs (98 to 104 atoms): 213 to 396 s each on 16 vCPUs (AMD EPYC, Intel Xeon).", "r²SCAN response to a field in VASP, 4 runs (98 to 104 atoms): 387 to 1,042 s each on 16 vCPUs (AMD EPYC, Intel Xeon).", "r²SCAN+rVV10 force constants in VASP, 4 runs (98 to 104 atoms): 356 to 687 s each on 16 vCPUs (AMD EPYC, Intel Xeon).", "r²SCAN+rVV10 elastic constants in VASP, 6 runs (98 to 104 atoms): 624 to 1,687 s each on 16 vCPUs (AMD EPYC).", "HSE06 levels in VASP, 4 runs (98 to 104 atoms): 80 to 176 s each on 16 vCPUs (AMD EPYC, Intel Xeon).", "r²SCAN optical spectrum in VASP, 4 runs (98 to 104 atoms): 357 to 728 s each on 16 vCPUs (AMD EPYC, Intel Xeon)."]}